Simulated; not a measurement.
{"material": "amorphous SiO₂/largely crystalline HfO₂ with an oxide layer of Mg, at 10.9×10¹⁴ cations/cm²", "family": "thinner and thicker dipole layers between amorphous silica and largely crystalline hafnia", "design": {"dopant": "Mg", "codopant": null, "share": 50, "cations": 12}, "added_cations_1e14_per_cm2": {"Mg": 10.88}, "method": "Learned potentials made this structure. NEP89 quenched the two films, and PET-MAD relaxed them, and then, with every mass set to 25 u, melted the middle of the stack at 5000 K, held it at 3200 K for 4.5 ps, cooled it to 1400 K in 9 ps and then to 100 K, and relaxed it. r²SCAN at 500 eV (PAW, Γ point, dipole correction) then relaxed it for up to 12 steps, towards 0.12 eV/Å. Atoms tagged 0 stayed where the potentials put them, and those tagged 2 moved as one body. The undoped stacks' and crystalline oxides' values were calculated beforehand in the DFT code, with the same PAW files. A threshold shift is the vacuum step of a blank, which is the same stack with a layer of HfO₂, less this stack's. The blank's layer has as many cations as this one. What HSE06 adds to the blank is taken from a blank with eight. No cell was tested for whether bonds still join the silica to the hafnia.", "check_against_measurements": "At this dose the method failed its check. With La, Al and Y, mean shifts from the blank were 0.37 V off, where predicting no shift gives 0.29, though the three came out in the measured order. From the stack with no layer, which wasn't the check's zero, they were 0.20 V off. The measured values were interpolated or scaled from other doses, and the other elements and quantities are unchecked at this one. Measured with Mg alone, in other stacks: −0.2 V (Ritzenthaler et al., ICICDT 2015) and −0.5 V (Sato et al., VLSI Symposium 2008), both at unknown doses.", "limits": "There is no silicon channel, gate metal or fixed charge, and the layer was put at the interface by hand. The potentials have no explicit long-range electrostatics. PET-MAD's energies favour large dipoles more than r²SCAN's do, so it probably exaggerates differences between layers. The slab's free faces can set its gap. The melt's height is fixed by an assumed volume for each oxide, which the added thickness mostly repeats.", "note": "This is one small glass. Its step scatters from glass to glass by 0.6 to 1.2 V, depending on the layer, so only the mean of many is a prediction. A state's shares are as the DFT code divides it among the atoms, and another division would give other shares.", "zero_of_the_shifts": "The blank only adds HfO₂ to HfO₂, which should shift nothing, yet its vacuum step lies 0.41 ± 0.05 V from that of the stack with no layer, for an unknown cause. So the zero of these shifts is unsure by about that much, and those from the blank were mostly more negative than the measured ones.", "threshold_shift_of_all_cells_V": {"mean": -0.498, "standard_error": 0.091, "cells": 128, "mean_from_the_stack_with_no_layer": -0.088}, "r2SCAN": {"vacuum_step_hafnia_less_silica_eV": -0.591, "slab_gap_eV": 4.513, "highest_filled_state_shares": {"O": 0.95, "Si": 0.0, "Hf": 0.04, "Mg": 0.0}, "lowest_empty_state_shares": {"O": 0.66, "Si": 0.17, "Hf": 0.07, "Mg": 0.1}, "threshold_shift_V": -1.538, "largest_force_left_eV_per_angstrom": 0.096, "dopants": {"Mg": {"effective_coordination_number": 4.21, "oxygen_bond_angstrom": 2.005, "share_of_its_oxygens_on_Si": 0.7, "share_of_its_oxygens_on_Hf": 0.49}}, "Si_O_Si_bridges": 34, "oxygens_on_one_Si": 28, "O_O_bonds": 0}, "structure_from_the_learned_potentials": {"cell_angstrom": [10.5, 10.5, 29.0], "elements": "O Si O O O O O O O O O O O Si Si Si O O Si Si O O O O Si Si O Si Si O Si O Si O O O O Si O Si Si O O O Si O O O O O Si O O O O O O O Si O Si O Si O O Si Si Si Si O O O O Hf O O O Hf O O O Hf O O Hf O O Hf Hf O O Hf O O O O Hf O O O O Hf Hf O Hf O Hf Hf O Hf O O O Hf O O Hf O O Hf O O O Hf Hf O Hf O O O O Hf Hf O O Hf O O O O O Hf O O Mg O O O Mg Mg Mg Mg Mg Mg O O Mg Mg O O O Mg O Mg Mg O O O", "tags": "100110001110111100110010000011100110110001111101011010011110000111001100121121222111221122211111122121222221211212221121221121112212211221112221111111111111111111111111", "positions_angstrom": [[4.785, 2.986, 15.787], [8.002, 7.991, 6.103], [7.133, 3.147, 7.474], [7.642, 6.853, 9.6], [3.926, 5.039, 13.342], [8.863, 3.274, 5.566], [6.727, 7.056, 5.716], [1.797, 2.548, 8.553], [9.453, 8.458, 16.842], [5.332, 5.174, 10.073], [4.51, 7.513, 9.492], [3.029, 1.208, 6.639], [9.169, 0.29, 12.141], [6.165, 2.32, 16.345], [7.95, 3.728, 13.252], [5.482, 5.695, 13.582], [7.755, 9.486, 5.441], [6.931, 1.698, 5.217], [1.319, 5.426, 16.595], [0.974, 1.176, 14.401], [6.109, 5.636, 7.849], [7.339, 0.576, 7.577], [1.36, 5.14, 12.936], [2.779, 5.827, 8.455], [5.842, 5.8, 6.262], [6.678, 1.872, 8.344], [9.803, 2.257, 8.022], [6.895, 0.259, 6.019], [3.639, 8.912, 9.471], [7.023, 8.312, 16.373], [8.476, 8.196, 15.564], [10.271, 7.116, 8.234], [10.006, 3.238, 6.703], [1.007, 9.703, 11.736], [8.895, 4.573, 12.162], [5.298, 10.439, 6.021], [7.937, 4.436, 9.725], [9.325, 4.655, 10.582], [10.113, 4.796, 7.149], [2.876, 5.554, 6.855], [8.895, 7.682, 8.892], [7.057, 1.845, 9.865], [10.355, 3.424, 10.304], [6.765, 9.605, 11.944], [0.207, 0.585, 11.801], [4.142, 9.634, 16.734], [8.03, 8.326, 7.688], [2.756, 4.606, 16.416], [1.516, 6.285, 6.27], [5.6, 6.966, 12.621], [2.705, 5.934, 12.6], [4.183, 9.732, 8.187], [7.661, 2.181, 13.046], [0.881, 2.665, 6.054], [4.234, 6.1, 6.131], [2.086, 8.435, 9.303], [2.33, 1.886, 14.946], [9.382, 8.732, 9.991], [3.988, 6.018, 9.721], [3.01, 3.944, 6.661], [10.464, 6.344, 6.81], [6.355, 4.455, 5.447], [4.367, 0.51, 7.224], [2.878, 5.828, 10.904], [0.373, 0.952, 10.133], [6.789, 5.507, 9.321], [2.219, 2.569, 6.973], [7.271, 3.165, 5.861], [0.336, 2.326, 9.265], [3.944, 9.619, 10.871], [9.401, 7.14, 5.804], [5.075, 1.674, 8.127], [1.928, 9.603, 18.651], [9.134, 10.104, 23.355], [3.648, 7.247, 20.044], [0.367, 7.257, 20.084], [5.634, 8.64, 21.962], [8.863, 5.641, 19.764], [2.134, 0.863, 21.775], [2.135, 3.389, 21.963], [7.385, 0.897, 23.731], [7.755, 8.454, 18.37], [8.943, 4.11, 14.494], [7.583, 7.359, 20.134], [7.383, 7.522, 22.251], [3.882, 6.148, 23.723], [0.877, 6.25, 15.291], [3.912, 3.542, 17.8], [2.134, 10.106, 23.356], [3.885, 8.956, 23.783], [9.132, 0.858, 21.772], [5.723, 1.077, 19.656], [7.428, 1.983, 20.196], [0.858, 1.652, 12.8], [4.209, 10.173, 19.666], [7.166, 4.773, 19.947], [7.051, 5.501, 16.436], [3.884, 0.898, 23.726], [2.134, 8.638, 21.964], [4.67, 9.81, 14.069], [5.635, 6.114, 21.77], [1.846, 5.891, 19.745], [3.884, 2.273, 22.256], [9.134, 3.384, 21.967], [5.634, 4.857, 23.352], [7.381, 3.708, 23.782], [3.883, 7.524, 22.253], [10.106, 5.807, 13.826], [7.383, 8.956, 23.778], [3.837, 8.72, 18.457], [3.954, 2.128, 20.13], [0.385, 3.705, 23.782], [5.554, 5.025, 17.729], [5.635, 10.107, 23.355], [9.136, 8.635, 21.964], [0.381, 6.146, 23.732], [9.02, 0.878, 19.496], [3.623, 4.8, 19.34], [9.138, 6.107, 21.771], [2.332, 0.865, 19.617], [2.128, 6.112, 21.773], [3.885, 3.707, 23.781], [8.49, 6.613, 15.092], [5.016, 8.886, 12.403], [0.384, 7.518, 22.257], [2.321, 2.282, 18.148], [5.522, 5.97, 19.56], [9.382, 1.994, 17.946], [0.385, 8.955, 23.783], [7.384, 6.149, 23.723], [5.648, 7.698, 18.49], [2.134, 4.856, 23.355], [7.383, 2.27, 22.257], [8.247, 6.274, 17.906], [1.6, 6.563, 17.787], [0.384, 2.27, 22.256], [5.634, 3.39, 21.961], [10.035, 1.491, 15.06], [5.545, 2.133, 17.896], [0.448, 1.666, 20.064], [5.637, 0.864, 21.774], [9.134, 4.855, 23.355], [0.382, 0.895, 23.727], [9.399, 9.47, 19.153], [0.367, 8.421, 18.325], [10.047, 7.537, 12.963], [6.529, 4.511, 13.239], [10.152, 5.976, 10.408], [0.617, 9.483, 9.862], [8.363, 0.727, 14.282], [3.204, 10.488, 15.22], [1.216, 8.581, 13.293], [1.267, 6.62, 9.716], [8.647, 8.827, 12.242], [8.396, 9.255, 14.354], [2.811, 7.495, 12.922], [5.82, 9.691, 15.682], [7.386, 0.938, 11.461], [5.64, 6.021, 15.137], [0.246, 4.632, 19.66], [0.224, 4.275, 16.916], [0.459, 3.038, 18.488], [6.749, 0.982, 15.673], [9.362, 2.972, 16.187], [3.253, 3.594, 14.745], [7.02, 10.297, 18.796], [7.338, 3.48, 16.362], [1.392, 10.089, 14.528]]}, "structure_after_r2SCAN": {"cell_angstrom": [10.5, 10.5, 29.0], "elements": "O Si O O O O O O O O O O O Si Si Si O O Si Si O O O O Si Si O Si Si O Si O Si O O O O Si O Si Si O O O Si O O O O O Si O O O O O O O Si O Si O Si O O Si Si Si Si O O O O Hf O O O Hf O O O Hf O O Hf O O Hf Hf O O Hf O O O O Hf O O O O Hf Hf O Hf O Hf Hf O Hf O O O Hf O O Hf O O Hf O O O Hf Hf O Hf O O O O Hf Hf O O Hf O O O O O Hf O O Mg O O O Mg Mg Mg Mg Mg Mg O O Mg Mg O O O Mg O Mg Mg O O O", "tags": "100110001110111100110010000011100110110001111101011010011110000111001100121121222111221122211111122121222221211212221121221121112212211221112221111111111111111111111111", "positions_angstrom": [[4.733, 3.346, 15.832], [8.002, 7.991, 6.103], [7.133, 3.147, 7.474], [7.619, 6.886, 9.6], [3.904, 5.266, 13.38], [8.863, 3.274, 5.566], [6.727, 7.056, 5.716], [1.797, 2.548, 8.553], [9.382, 8.839, 16.951], [5.313, 5.223, 10.089], [4.475, 7.55, 9.51], [3.029, 1.208, 6.639], [9.127, 0.476, 12.136], [6.091, 2.664, 16.416], [7.896, 3.948, 13.261], [5.461, 5.91, 13.58], [7.755, 9.486, 5.441], [6.931, 1.698, 5.217], [1.274, 5.818, 16.631], [0.92, 1.437, 14.414], [6.109, 5.636, 7.849], [7.339, 0.576, 7.577], [1.33, 5.337, 13.057], [2.779, 5.827, 8.455], [5.842, 5.8, 6.262], [6.678, 1.872, 8.344], [9.803, 2.257, 8.022], [6.895, 0.259, 6.019], [3.625, 8.955, 9.489], [6.971, 8.657, 16.411], [8.452, 8.519, 15.659], [10.271, 7.116, 8.234], [10.006, 3.238, 6.703], [0.944, 9.822, 11.821], [8.91, 4.666, 12.168], [5.298, 10.439, 6.021], [7.933, 4.476, 9.739], [9.324, 4.72, 10.59], [10.113, 4.796, 7.149], [2.876, 5.554, 6.855], [8.895, 7.682, 8.892], [7.051, 1.89, 9.862], [10.36, 3.502, 10.274], [6.708, 9.804, 12.057], [0.177, 0.723, 11.829], [4.072, 10.021, 16.807], [8.03, 8.326, 7.688], [2.699, 4.974, 16.465], [1.516, 6.285, 6.27], [5.559, 7.19, 12.626], [2.664, 6.117, 12.632], [4.183, 9.732, 8.187], [7.605, 2.393, 13.1], [0.881, 2.665, 6.054], [4.234, 6.1, 6.131], [2.064, 8.492, 9.343], [2.269, 2.175, 14.942], [9.378, 8.763, 9.964], [3.963, 6.058, 9.747], [3.01, 3.944, 6.661], [10.464, 6.344, 6.81], [6.355, 4.455, 5.447], [4.367, 0.51, 7.224], [2.844, 5.925, 10.94], [0.374, 1.027, 10.163], [6.771, 5.537, 9.332], [2.219, 2.569, 6.973], [7.271, 3.165, 5.861], [0.332, 2.372, 9.264], [3.929, 9.72, 10.859], [9.401, 7.14, 5.804], [5.075, 1.674, 8.127], [1.826, 10.024, 18.717], [9.04, 10.518, 23.417], [3.562, 7.664, 20.109], [0.297, 7.672, 20.143], [5.54, 9.054, 22.023], [8.766, 6.031, 19.84], [2.04, 1.277, 21.837], [2.041, 3.803, 22.025], [7.29, 1.312, 23.792], [7.652, 8.859, 18.439], [8.813, 4.405, 14.54], [7.465, 7.757, 20.192], [7.289, 7.936, 22.313], [3.788, 6.562, 23.784], [0.874, 6.665, 15.314], [3.85, 3.942, 17.883], [2.04, 10.52, 23.418], [3.791, 9.37, 23.844], [9.038, 1.272, 21.834], [5.636, 1.466, 19.721], [7.338, 2.379, 20.252], [0.82, 1.826, 12.793], [4.103, 10.582, 19.726], [7.077, 5.172, 20.026], [7.01, 5.818, 16.516], [3.79, 1.312, 23.788], [2.04, 9.053, 22.026], [4.577, 10.043, 14.116], [5.541, 6.529, 21.832], [1.754, 6.288, 19.807], [3.79, 2.687, 22.317], [9.04, 3.798, 22.028], [5.54, 5.271, 23.413], [7.287, 4.122, 23.843], [3.788, 7.938, 22.315], [10.06, 6.048, 13.936], [7.289, 9.37, 23.84], [3.721, 9.123, 18.533], [3.873, 2.547, 20.176], [0.291, 4.119, 23.843], [5.498, 5.423, 17.796], [5.541, 10.521, 23.417], [9.042, 9.049, 22.025], [0.287, 6.56, 23.793], [8.935, 1.288, 19.564], [3.537, 5.219, 19.394], [9.043, 6.522, 21.832], [2.245, 1.286, 19.672], [2.034, 6.526, 21.834], [3.79, 4.121, 23.843], [8.5, 6.929, 15.214], [4.951, 9.093, 12.462], [0.289, 7.932, 22.318], [2.239, 2.695, 18.199], [5.446, 6.398, 19.62], [9.321, 2.362, 17.984], [0.29, 9.369, 23.844], [7.289, 6.563, 23.784], [5.55, 8.118, 18.543], [2.039, 5.27, 23.416], [7.289, 2.685, 22.318], [8.162, 6.653, 17.988], [1.538, 6.929, 17.841], [0.29, 2.684, 22.317], [5.54, 3.804, 22.022], [9.992, 1.811, 15.071], [5.452, 2.508, 17.957], [0.356, 2.084, 20.122], [5.542, 1.278, 21.836], [9.04, 5.269, 23.417], [0.288, 1.31, 23.788], [9.278, 9.872, 19.259], [0.264, 8.847, 18.435], [9.974, 7.708, 12.991], [6.49, 4.743, 13.152], [10.134, 6.05, 10.406], [0.601, 9.545, 9.94], [8.312, 1.001, 14.362], [3.134, 10.793, 15.265], [1.168, 8.755, 13.416], [1.258, 6.68, 9.717], [8.593, 9.029, 12.332], [8.426, 9.542, 14.418], [2.763, 7.686, 12.914], [5.736, 10.023, 15.748], [7.338, 1.117, 11.533], [5.664, 6.251, 15.125], [0.161, 5.033, 19.7], [0.153, 4.667, 16.904], [0.38, 3.442, 18.526], [6.669, 1.319, 15.744], [9.312, 3.285, 16.223], [3.173, 3.899, 14.812], [6.902, 10.693, 18.823], [7.283, 3.802, 16.481], [1.326, 10.351, 14.585]]}, "run_times": ["melt and quench of 2 cells with the learned potential PET-MAD, 64 runs (168 atoms): 2,048 to 5,435 s each on 4 vCPUs (AMD EPYC, Intel Xeon).", "r²SCAN relaxation, 128 runs (168 atoms): 111 to 1,016 s each on 16 vCPUs (AMD EPYC, Intel Xeon).", "HSE06 single point, 4 runs (168 atoms): 385 to 671 s each on 16 vCPUs (AMD EPYC, Intel Xeon)."]}